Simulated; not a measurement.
{"formula": "Ti2Pd3Au4", "space_group": "C2/m", "property": "plasma frequency and Fermi velocity", "method": {"name": "r²SCAN", "program": "The DFT code and BoltzTraP2 26.3.1", "known_error": "In our tests on 28 metals, its plasma frequencies missed the measured ones by 13% in the median and were mostly too high, most of all in the magnets Fe and FeSn, at 1.7 and 2.6 times the measured."}, "notes": ["BoltzTraP2 interpolated the bands from 2896 irreducible k-points. The sums over the Fermi surface are at 300 K, without spin–orbit coupling. The plasma frequency is Drude's, unscreened. All electrons are taken to have one mean free path λ, which isn't calculated. Correlations that make electrons heavier are left out."], "structure": {"cell": {"a": 9.137, "b": 3.914, "c": 8.56, "beta": 110.24}, "sites": [["Ti", "4i", 0.3285, 0, 0.7667], ["Pd", "2a", 0, 0, 0], ["Pd", "4i", 0.325, 0, 0.4367], ["Au", "4i", 0.0028, 0, 0.3317], ["Au", "4i", 0.3341, 0, 0.1091]], "relaxed_in": "r²SCAN", "starting_structure": "a calculated one from the Alexandria database"}, "values": {"plasma_frequency_eV": 2.98, "rms_fermi_velocity_1e5_m_per_s": 3.66, "resistivity_times_mean_free_path_1e-16_ohm_m2": 22.0, "lowest_plasma_frequency_eV": 2.51, "highest_plasma_frequency_eV": 3.43, "resistivity_times_mean_free_path_along_best_axis_1e-16_ohm_m2": 17.3, "resistivity_times_mean_free_path_along_worst_axis_1e-16_ohm_m2": 30.7}, "ground_state": {"method": "r²SCAN", "program": "dft", "energy_above_hull_meV_per_atom": 3, "magnetic_order": "none"}, "notes_on_the_results": {"notes": ["The plasma frequency is 3.43 eV along b, 2.93 at 20° from a and 2.51 at 20° from the normal to the ab plane, with a root mean square of 2.98. On their own k-mesh, these sums have 0.40 states per eV and atom at the Fermi level.", "The resistivity times λ is 17.3 × 10⁻¹⁶ Ω m² along b, 21.7 at 9° from a and 30.7 at 9° from the normal to the ab plane, with a harmonic mean of 22.0."]}, "run_times": {"this_property": ["r²SCAN single point with band energies, 9 runs (9 atoms, 320 k-points): from 11 s (bands at 164 k-points) to 29 s (bands at 1,101 k-points) on 16 vCPUs (AMD EPYC), summing to 3.1 min.", "BoltzTraP2, band interpolation and Boltzmann transport, 4 runs (9 atoms, 5 bands): from 3 s (404 irreducible k-points) to 34 s (2,896 irreducible k-points) on 4 vCPUs (Intel Xeon), summing to 49 s.", "Together these used 53 vCPU-minutes."]}}